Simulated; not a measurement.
{"formula": "Cu5ZnGa2", "space_group": "I4/mmm", "property": "Bader charges", "method": {"name": "r²SCAN, with Bader's analysis of the density", "program": "our DFT code", "known_error": "In our tests on over 100 crystals, our DFT code's and VASP's mean charges of an element differed by 0.01 e in the median, and by about 0.3 e at most, in perchlorates, where our DFT code's match a calculation with all the electrons."}, "notes": ["Sites are numbered by element in the order of the structure's list, and are given only where an element's atoms differ by 0.05 e or more.", "A Bader charge is not an oxidation state: in a salt it's usually smaller, and in an alloy it also counts how the atoms share the space.", "Our own script averages the atoms' charges, and gives any maximum of the density on a bond between two like atoms of a non-metal or metalloid to those atoms.", "Electrons between the atoms, as in an electride, count as an atom's unless the density has a maximum there."], "values": {"mean_charges_e": {"Cu": -0.11, "Zn": 0.18, "Ga": 0.18}, "charges_of_unlike_sites_e": {"Cu1": -0.04, "Cu2": -0.13}, "mean_basin_volumes_Å3": {"Cu": 12.2, "Zn": 12.0, "Ga": 13.2}}, "structure": {"cell": {"a": 5.417, "c": 6.793}, "sites": [["Cu", "2a", 0, 0, 0], ["Cu", "8f", 0.25, 0.25, 0.25], ["Zn", "2b", 0, 0, 0.5], ["Ga", "4c", 0, 0.5, 0]], "relaxed_in": "r²SCAN", "starting_structure": "a calculated one from the Alexandria database"}, "ground_state": {"method": "r²SCAN", "program": "our DFT code", "energy_above_hull_meV_per_atom": 35, "magnetic_order": "none"}, "run_times": {"this_property": ["Our DFT code, r²SCAN single point with Bader charges (8 atoms, 10×10×10 k-mesh): 25 s on 4 vCPUs (AMD EPYC)."]}}